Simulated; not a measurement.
{"formula": "Co2TiSi", "space_group": "Fm-3m", "property": "relaxed structure and ground state", "method": {"name": "rVV10", "program": "VASP 6.6.1", "in_general": "The crystal is relaxed with density functional theory in VASP, a plane-wave PAW code, using rVV10, a nonlocal van der Waals functional, with spin. DFT starts from a learned potential's guess (PET-MAD or PET-OMat) where that lies near the starting structure, and from the starting structure too where the guess goes far. A few collinear magnetic orders are tried wherever a moment survives, and the relaxation keeps the starting symmetry unless such an order lowers it. All this is at 0 K, for perfectly ordered crystals, without zero-point energy, spin–orbit coupling or a Hubbard U. VASP gives the energies, forces and stresses, and our own optimiser moves the atoms and the cell, with the stress corrected for the finite cutoff.", "caveats": ["This functional's exchange is a GGA's, which makes a magnetic insulator's gap far too narrow, or closes it. In our test rev-vdW-DF2 gave NiCl₂ 1.0 eV, where HSE06 gave 4.2."]}, "notes": ["This functional's exchange is a GGA's, which makes a magnetic insulator's gap far too narrow, or closes it. In our test rev-vdW-DF2 gave NiCl₂ 1.0 eV, where HSE06 gave 4.2."], "values": {"volume_Å3_per_atom": 12.01, "density_g_per_cm3": 6.7, "formation_energy_eV_per_atom": -0.621, "band_gap_eV": 0.0, "magnetic_order": "ferromagnetic", "net_spin_moment_μB_per_formula_unit": 2.0, "largest_atomic_spin_moment_μB": 1.02}, "structure": {"cell": {"a": 5.77}, "sites": [["Co", "8c", 0.25, 0.25, 0.25], ["Ti", "4a", 0, 0, 0], ["Si", "4b", 0.5, 0.5, 0.5]], "relaxed_in": "rVV10", "starting_structure": "a calculated one from the Materials Project", "before_relaxation": {"space_group": "Fm-3m", "cell": {"a": 5.716}, "sites": [["Co", "8c", 0.25, 0.25, 0.25], ["Ti", "4a", 0, 0, 0], ["Si", "4b", 0.5, 0.5, 0.5]]}}, "notes_on_the_results": {"notes": ["Relaxed Co₂TiSi: space group Fm-3m, 4 atoms in the primitive cell, 12.01 Å³ per atom, 6.70 g/cm³", "Neighbours: Co has 4 Ti at 2.50 Å, 4 Si at 2.50 Å and 6 Co at 2.88 Å. Ti has 8 Co at 2.50 Å and 6 Si at 2.88 Å. Si has 8 Co at 2.50 Å and 6 Ti at 2.88 Å.", "Formation energy: −0.621 eV per atom, from ferromagnetic hcp Co (space group P6_3/mmc), hcp Ti (space group P6_3/mmc) and Si (space group Fd-3m).", "Magnetism: ferromagnetic, with a net moment of 2.00 μB per formula unit (μ₀M = 0.485 T). The moments within atomic spheres, whose radii are about 0.4 of each atom's shortest bond and so grow with it, are Co 1.02 μB.", "This is the lowest state found from eight collinear starts. On the structure relaxed from parallel spins, rougher runs with fewer k-points give the states these energies in meV per Co, by the share of Co–Co pairs that are opposed: parallel, 0; 1/6 at 2.88 Å, +45; half at 2.88 Å (0.7 μB on Co), +69; 1/3 at 2.88 Å (0.8 μB on Co), +82. With each relaxed and with the full k-points, the best other state of short period lies 65 meV per Co higher. An order that turns over less often, as with two layers up and two down, or unevenly, as with one spin in four, lies closer to parallel spins, at +45 meV per Co in the rougher runs, but isn't counted as the best other state. The list leaves out further states, from +89 up.", "Band gap (rVV10): none, so it is a metal. Its electrons could fill whole bands, but these overlap the next by at least 0.80 eV. The density of states at the Fermi level, averaged over about 0.1 eV, is 0.25 per eV per atom. Its spin polarisation is 100%, in favour of the majority spin. It is a half-metal: the minority spin has a gap of 0.84 eV, with the Fermi level 0.63 eV above the gap's lower edge."]}, "run_times": {"this_calculation": ["VASP, rVV10 single point, 9 runs: from 29 s (4 atoms, 8×8×8 k-mesh, spin-polarised, light settings) to 2.7 min (8 atoms, 490 k-points, spin-polarised) on 16 vCPUs, summing to 13 min.", "VASP, rVV10 single point (16 atoms, 128 k-points, spin-polarised, light settings): 3.1 min on 32 vCPUs (Intel Xeon).", "The learned potential PET-OMat, finite-difference Hessian to precondition DFT's relaxation, 4 runs: from 6 s (4 atoms) to 9 s (8 atoms) on 4 vCPUs (AMD EPYC), summing to 32 s.", "VASP, rVV10 relaxation, 4 runs (spin-polarised): from 2.1 min (4 atoms, 432 k-points, 3 steps) to 9.8 min (8 atoms, 192 k-points, 6 steps) on 16 vCPUs, summing to 27 min.", "VASP, rVV10 single point with band energies (4 atoms, 13×13×13 k-mesh, bands at 372 k-points, spin-polarised): 2.5 min on 16 vCPUs (AMD EPYC).", "Together these used 13 vCPU-hours."]}}